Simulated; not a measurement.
{"series": "Responses to fields and strains: Wurtzites, in a cell of 48 formula units, stress-free", "what_changes": "the host", "about": "These values are gathered from the members' own records, and the series may have further members that aren't given here. A pair of members is compared in the methods that have both. The methods disagree on it if two put it in opposite orders, each by more than any stated margin, and it's otherwise too close to tell if one is within that margin. Signs are counted likewise. A percentage is null where the mean size is within the margin. Agreement between methods doesn't show that they're right.", "quantities": [{"quantity": "the wurtzite phase's static permittivity along c", "methods_and_checks": [{"for": ["AlN"], "about": "DFT, for one domain at 0 K, from structures that the learned potential PET-MAD proposed. Each functional has its own relaxations. Against measurements, the static permittivity of stress-free cells in r²SCAN+rVV10 had errors of −35 to +15% (9 values) in AlN and its alloys."}, {"for": ["GaN"], "about": "DFT, for one domain at 0 K, from structures that the learned potential PET-MAD proposed. Each functional has its own relaxations. Against measurements, the static permittivity of stress-free cells in r²SCAN+rVV10 had errors of +0 to +1% (2 values) in GaN."}, {"for": ["ZnO"], "about": "DFT, for one domain at 0 K, from structures that the learned potential PET-MAD proposed. Each functional has its own relaxations. Against measurements, the static permittivity of stress-free cells in r²SCAN+rVV10 had errors of +12 to +18% (2 values) in ZnO and its alloys."}, {"for": ["BeO", "ZnS"], "about": "DFT, for one domain at 0 K, from structures that the learned potential PET-MAD proposed. Each functional has its own relaxations. This quantity wasn't checked against measurements in BeO or ZnS."}], "members": [{"member": "AlN", "r²SCAN+rVV10": 9.15, "r²SCAN": 9.17, "PBEsol": 9.79, "LDA": 9.53, "HSE06": 9.15}, {"member": "GaN", "r²SCAN+rVV10": 10.54, "r²SCAN": 10.63, "PBEsol": 11.19, "LDA": 10.7, "HSE06": 10.28}, {"member": "ZnO", "r²SCAN+rVV10": 9.52, "r²SCAN": 9.65, "PBEsol": 10.86, "LDA": 10.11, "HSE06": 9.04}, {"member": "BeO", "r²SCAN+rVV10": 7.43, "r²SCAN": 7.5, "PBEsol": 7.66, "LDA": 7.31, "HSE06": 7.45}, {"member": "ZnS", "r²SCAN+rVV10": 8.63, "r²SCAN": 8.76, "PBEsol": 9.2, "LDA": 8.99, "HSE06": 8.61}], "agreement": {"margin": 0.05, "all methods": {"on_each_member's_sign": {"agree": 5, "disagree": 0}, "on_each_pair's_order": {"agree": 9, "disagree": 1}}, "r²SCAN against r²SCAN+rVV10": {"on_each_member's_sign": {"agree": 5, "disagree": 0}, "on_each_pair's_order": {"agree": 10, "disagree": 0}, "mean_difference": 0.088, "mean_absolute_difference_as_percent_of_the_mean_size": 1.0, "mean_absolute_difference_in_changes_between_members_as_percent_of_their_mean_size": 3.9}, "PBEsol against r²SCAN+rVV10": {"on_each_member's_sign": {"agree": 5, "disagree": 0}, "on_each_pair's_order": {"agree": 10, "disagree": 0}, "mean_difference": 0.686, "mean_absolute_difference_as_percent_of_the_mean_size": 7.6, "mean_absolute_difference_in_changes_between_members_as_percent_of_their_mean_size": 32.3}, "LDA against r²SCAN+rVV10": {"on_each_member's_sign": {"agree": 5, "disagree": 0}, "on_each_pair's_order": {"agree": 10, "disagree": 0}, "mean_difference": 0.274, "mean_absolute_difference_as_percent_of_the_mean_size": 3.6, "mean_absolute_difference_in_changes_between_members_as_percent_of_their_mean_size": 23.1}, "HSE06 against r²SCAN+rVV10": {"on_each_member's_sign": {"agree": 5, "disagree": 0}, "on_each_pair's_order": {"agree": 9, "disagree": 1}, "mean_difference": -0.148, "mean_absolute_difference_as_percent_of_the_mean_size": 1.7, "mean_absolute_difference_in_changes_between_members_as_percent_of_their_mean_size": 17.7}}}, {"quantity": "the wurtzite phase's e33, in C/m²", "methods_and_checks": [{"for": ["AlN"], "about": "DFT, for one domain at 0 K, from structures that the learned potential PET-MAD proposed. Each functional has its own relaxations. Against measurements, the constants e of stress-free cells in r²SCAN+rVV10 had errors of −13 to +24% (14 values) in AlN and its alloys."}, {"for": ["GaN"], "about": "DFT, for one domain at 0 K, from structures that the learned potential PET-MAD proposed. Each functional has its own relaxations. This quantity wasn't checked against measurements in GaN."}, {"for": ["ZnO"], "about": "DFT, for one domain at 0 K, from structures that the learned potential PET-MAD proposed. Each functional has its own relaxations. Against measurements, the constants e of stress-free cells in r²SCAN+rVV10 had errors of +9 to +43% (3 values) in ZnO and its alloys."}, {"for": ["BeO", "ZnS"], "about": "DFT, for one domain at 0 K, from structures that the learned potential PET-MAD proposed. Each functional has its own relaxations. This quantity wasn't checked against measurements in BeO or ZnS."}], "members": [{"member": "AlN", "r²SCAN+rVV10": 1.51, "r²SCAN": 1.46, "PBEsol": 1.59, "LDA": 1.64, "HSE06": 1.53}, {"member": "GaN", "r²SCAN+rVV10": 0.79, "r²SCAN": 0.73, "PBEsol": 0.75, "LDA": 0.81, "HSE06": 0.77}, {"member": "ZnO", "r²SCAN+rVV10": 1.33, "r²SCAN": 1.26, "PBEsol": 1.25, "LDA": 1.32, "HSE06": 1.16}, {"member": "BeO", "r²SCAN+rVV10": 0.28, "r²SCAN": 0.23, "PBEsol": 0.37, "LDA": 0.45, "HSE06": 0.25}, {"member": "ZnS", "r²SCAN+rVV10": 0.21, "r²SCAN": 0.16, "PBEsol": 0.17, "LDA": 0.19, "HSE06": 0.16}], "agreement": {"margin": 0.015, "all methods": {"on_each_member's_sign": {"agree": 5, "disagree": 0}, "on_each_pair's_order": {"agree": 10, "disagree": 0}}, "r²SCAN against r²SCAN+rVV10": {"on_each_member's_sign": {"agree": 5, "disagree": 0}, "on_each_pair's_order": {"agree": 10, "disagree": 0}, "mean_difference": -0.056, "mean_absolute_difference_as_percent_of_the_mean_size": 6.8, "mean_absolute_difference_in_changes_between_members_as_percent_of_their_mean_size": 1.4}, "PBEsol against r²SCAN+rVV10": {"on_each_member's_sign": {"agree": 5, "disagree": 0}, "on_each_pair's_order": {"agree": 10, "disagree": 0}, "mean_difference": 0.002, "mean_absolute_difference_as_percent_of_the_mean_size": 8.0, "mean_absolute_difference_in_changes_between_members_as_percent_of_their_mean_size": 12.6}, "LDA against r²SCAN+rVV10": {"on_each_member's_sign": {"agree": 5, "disagree": 0}, "on_each_pair's_order": {"agree": 10, "disagree": 0}, "mean_difference": 0.058, "mean_absolute_difference_as_percent_of_the_mean_size": 8.5, "mean_absolute_difference_in_changes_between_members_as_percent_of_their_mean_size": 14.2}, "HSE06 against r²SCAN+rVV10": {"on_each_member's_sign": {"agree": 5, "disagree": 0}, "on_each_pair's_order": {"agree": 10, "disagree": 0}, "mean_difference": -0.05, "mean_absolute_difference_as_percent_of_the_mean_size": 7.0, "mean_absolute_difference_in_changes_between_members_as_percent_of_their_mean_size": 11.2}}}, {"quantity": "the wurtzite phase's d33 with its plane clamped, in pm/V", "methods_and_checks": [{"for": ["AlN"], "about": "DFT, for one domain at 0 K, from structures that the learned potential PET-MAD proposed. Each functional has its own relaxations. Against measurements, the constants d of stress-free cells in r²SCAN+rVV10 had errors of −22 to +28% (9 values) in AlN and its alloys."}, {"for": ["GaN"], "about": "DFT, for one domain at 0 K, from structures that the learned potential PET-MAD proposed. Each functional has its own relaxations. This quantity wasn't checked against measurements in GaN."}, {"for": ["ZnO"], "about": "DFT, for one domain at 0 K, from structures that the learned potential PET-MAD proposed. Each functional has its own relaxations. Against measurements, the constants d of stress-free cells in r²SCAN+rVV10 had errors of +71 to +122% (2 values) in ZnO and its alloys."}, {"for": ["BeO", "ZnS"], "about": "DFT, for one domain at 0 K, from structures that the learned potential PET-MAD proposed. Each functional has its own relaxations. This quantity wasn't checked against measurements in BeO or ZnS."}], "members": [{"member": "AlN", "r²SCAN+rVV10": 3.92, "r²SCAN": 3.81, "PBEsol": 4.48, "LDA": 4.43, "HSE06": 4.02}, {"member": "GaN", "r²SCAN+rVV10": 1.96, "r²SCAN": 1.82, "PBEsol": 1.96, "LDA": 1.98, "HSE06": 1.92}, {"member": "ZnO", "r²SCAN+rVV10": 5.95, "r²SCAN": 5.71, "PBEsol": 5.75, "LDA": 5.51, "HSE06": 5.3}, {"member": "BeO", "r²SCAN+rVV10": 0.56, "r²SCAN": 0.47, "PBEsol": 0.78, "LDA": 0.89, "HSE06": 0.51}, {"member": "ZnS", "r²SCAN+rVV10": 1.35, "r²SCAN": 1.06, "PBEsol": 1.13, "LDA": 1.17, "HSE06": 1.08}], "agreement": {"margin": 0.05, "all methods": {"on_each_member's_sign": {"agree": 5, "disagree": 0}, "on_each_pair's_order": {"agree": 10, "disagree": 0}}, "r²SCAN against r²SCAN+rVV10": {"on_each_member's_sign": {"agree": 5, "disagree": 0}, "on_each_pair's_order": {"agree": 10, "disagree": 0}, "mean_difference": -0.174, "mean_absolute_difference_as_percent_of_the_mean_size": 6.3, "mean_absolute_difference_in_changes_between_members_as_percent_of_their_mean_size": 4.0}, "PBEsol against r²SCAN+rVV10": {"on_each_member's_sign": {"agree": 5, "disagree": 0}, "on_each_pair's_order": {"agree": 10, "disagree": 0}, "mean_difference": 0.072, "mean_absolute_difference_as_percent_of_the_mean_size": 8.7, "mean_absolute_difference_in_changes_between_members_as_percent_of_their_mean_size": 14.8}, "LDA against r²SCAN+rVV10": {"on_each_member's_sign": {"agree": 5, "disagree": 0}, "on_each_pair's_order": {"agree": 10, "disagree": 0}, "mean_difference": 0.048, "mean_absolute_difference_as_percent_of_the_mean_size": 10.8, "mean_absolute_difference_in_changes_between_members_as_percent_of_their_mean_size": 18.1}, "HSE06 against r²SCAN+rVV10": {"on_each_member's_sign": {"agree": 5, "disagree": 0}, "on_each_pair's_order": {"agree": 10, "disagree": 0}, "mean_difference": -0.182, "mean_absolute_difference_as_percent_of_the_mean_size": 8.1, "mean_absolute_difference_in_changes_between_members_as_percent_of_their_mean_size": 13.0}}}, {"quantity": "the wurtzite phase's thickness coupling kt², in %", "methods_and_checks": [{"for": ["AlN"], "about": "DFT, for one domain at 0 K, from structures that the learned potential PET-MAD proposed. Each functional has its own relaxations. Against measurements, the coupling of stress-free cells in r²SCAN+rVV10 had errors of −4 to +94% (7 values) in AlN and its alloys."}, {"for": ["GaN"], "about": "DFT, for one domain at 0 K, from structures that the learned potential PET-MAD proposed. Each functional has its own relaxations. This quantity wasn't checked against measurements in GaN."}, {"for": ["ZnO"], "about": "DFT, for one domain at 0 K, from structures that the learned potential PET-MAD proposed. Each functional has its own relaxations. This quantity wasn't checked against measurements in ZnO."}, {"for": ["BeO", "ZnS"], "about": "DFT, for one domain at 0 K, from structures that the learned potential PET-MAD proposed. Each functional has its own relaxations. This quantity wasn't checked against measurements in BeO or ZnS."}], "members": [{"member": "AlN", "r²SCAN+rVV10": 6.8, "r²SCAN": 6.4, "PBEsol": 7.6, "LDA": 7.9, "HSE06": 7.1}, {"member": "GaN", "r²SCAN+rVV10": 1.6, "r²SCAN": 1.4, "PBEsol": 1.5, "LDA": 1.7, "HSE06": 1.6}, {"member": "ZnO", "r²SCAN+rVV10": 8.6, "r²SCAN": 7.8, "PBEsol": 6.9, "LDA": 7.5, "HSE06": 7.1}, {"member": "BeO", "r²SCAN+rVV10": 0.2, "r²SCAN": 0.2, "PBEsol": 0.4, "LDA": 0.6, "HSE06": 0.2}, {"member": "ZnS", "r²SCAN+rVV10": 0.4, "r²SCAN": 0.2, "PBEsol": 0.2, "LDA": 0.3, "HSE06": 0.2}], "agreement": {"margin": 0.15, "all methods": {"on_each_member's_sign": {"agree": 5, "disagree": 0}, "on_each_pair's_order": {"agree": 8, "disagree": 2}}, "r²SCAN against r²SCAN+rVV10": {"on_each_member's_sign": {"agree": 5, "disagree": 0}, "on_each_pair's_order": {"agree": 9, "disagree": 0, "too_close_to_tell": 1}, "mean_difference": -0.32, "mean_absolute_difference_as_percent_of_the_mean_size": 9.1, "mean_absolute_difference_in_changes_between_members_as_percent_of_their_mean_size": 7.8}, "PBEsol against r²SCAN+rVV10": {"on_each_member's_sign": {"agree": 5, "disagree": 0}, "on_each_pair's_order": {"agree": 8, "disagree": 2}, "mean_difference": -0.2, "mean_absolute_difference_as_percent_of_the_mean_size": 17.0, "mean_absolute_difference_in_changes_between_members_as_percent_of_their_mean_size": 23.3}, "LDA against r²SCAN+rVV10": {"on_each_member's_sign": {"agree": 5, "disagree": 0}, "on_each_pair's_order": {"agree": 8, "disagree": 2}, "mean_difference": 0.08, "mean_absolute_difference_as_percent_of_the_mean_size": 15.9, "mean_absolute_difference_in_changes_between_members_as_percent_of_their_mean_size": 21.1}, "HSE06 against r²SCAN+rVV10": {"on_each_member's_sign": {"agree": 5, "disagree": 0}, "on_each_pair's_order": {"agree": 8, "disagree": 0, "too_close_to_tell": 2}, "mean_difference": -0.28, "mean_absolute_difference_as_percent_of_the_mean_size": 11.4, "mean_absolute_difference_in_changes_between_members_as_percent_of_their_mean_size": 16.4}}}, {"quantity": "the wurtzite phase's C33, in GPa", "methods_and_checks": [{"for": ["AlN"], "about": "DFT, for one domain at 0 K, from structures that the learned potential PET-MAD proposed. Each functional has its own relaxations. Against measurements, the stiffness of stress-free cells in r²SCAN+rVV10 had errors of −16 to +14% (19 values) in AlN and its alloys."}, {"for": ["GaN"], "about": "DFT, for one domain at 0 K, from structures that the learned potential PET-MAD proposed. Each functional has its own relaxations. Against measurements, the stiffness of stress-free cells in r²SCAN+rVV10 had errors of −2 to +5% (5 values) in GaN."}, {"for": ["ZnO"], "about": "DFT, for one domain at 0 K, from structures that the learned potential PET-MAD proposed. Each functional has its own relaxations. Against measurements, the stiffness of stress-free cells in r²SCAN+rVV10 had errors of −19 to +14% (5 values) in ZnO and its alloys."}, {"for": ["BeO", "ZnS"], "about": "DFT, for one domain at 0 K, from structures that the learned potential PET-MAD proposed. Each functional has its own relaxations. This quantity wasn't checked against measurements in BeO or ZnS."}], "members": [{"member": "AlN", "r²SCAN+rVV10": 384.0, "r²SCAN": 384.0, "PBEsol": 354.0, "LDA": 371.0, "HSE06": 381.0}, {"member": "GaN", "r²SCAN+rVV10": 404.0, "r²SCAN": 399.0, "PBEsol": 382.0, "LDA": 409.0, "HSE06": 401.0}, {"member": "ZnO", "r²SCAN+rVV10": 223.0, "r²SCAN": 221.0, "PBEsol": 217.0, "LDA": 239.0, "HSE06": 219.0}, {"member": "BeO", "r²SCAN+rVV10": 506.0, "r²SCAN": 501.0, "PBEsol": 475.0, "LDA": 506.0, "HSE06": 502.0}, {"member": "ZnS", "r²SCAN+rVV10": 155.0, "r²SCAN": 152.0, "PBEsol": 150.0, "LDA": 164.0, "HSE06": 143.0}], "agreement": {"margin": 1.5, "all methods": {"on_each_member's_sign": {"agree": 5, "disagree": 0}, "on_each_pair's_order": {"agree": 10, "disagree": 0}}, "r²SCAN against r²SCAN+rVV10": {"on_each_member's_sign": {"agree": 5, "disagree": 0}, "on_each_pair's_order": {"agree": 10, "disagree": 0}, "mean_difference": -3.0, "mean_absolute_difference_as_percent_of_the_mean_size": 0.9, "mean_absolute_difference_in_changes_between_members_as_percent_of_their_mean_size": 1.5}, "PBEsol against r²SCAN+rVV10": {"on_each_member's_sign": {"agree": 5, "disagree": 0}, "on_each_pair's_order": {"agree": 10, "disagree": 0}, "mean_difference": -18.8, "mean_absolute_difference_as_percent_of_the_mean_size": 5.6, "mean_absolute_difference_in_changes_between_members_as_percent_of_their_mean_size": 8.6}, "LDA against r²SCAN+rVV10": {"on_each_member's_sign": {"agree": 5, "disagree": 0}, "on_each_pair's_order": {"agree": 10, "disagree": 0}, "mean_difference": 3.4, "mean_absolute_difference_as_percent_of_the_mean_size": 2.6, "mean_absolute_difference_in_changes_between_members_as_percent_of_their_mean_size": 7.6}, "HSE06 against r²SCAN+rVV10": {"on_each_member's_sign": {"agree": 5, "disagree": 0}, "on_each_pair's_order": {"agree": 10, "disagree": 0}, "mean_difference": -5.2, "mean_absolute_difference_as_percent_of_the_mean_size": 1.6, "mean_absolute_difference_in_changes_between_members_as_percent_of_their_mean_size": 2.2}}}]}